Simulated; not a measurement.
{"formula": "IrIn5", "space_group": "I4/mcm", "property": "optical response and colour of a metal", "method": {"name": "r²SCAN", "program": "dft", "known_error": "In our tests on 21 metals, its reflectance near 633 nm missed the measured one by 4 percentage points in the median, but by 19 to 28 in copper, TiN and AuAl₂, and in an earlier test by 38 in VN."}, "notes": ["The spectrum is that of independent particles, without local fields or spin–orbit coupling. The free electrons' damping isn't calculated, but taken as 0.1 eV. The transitions between bands are smeared by 0.1 eV, and their lifetimes, which would smooth peaks and dips, are left out.", "A reflectance is a flat surface's at normal incidence, and the colour is that of its mirror reflection in daylight. They and ε are means over polarisations. The film is free-standing and has that mean ε, and the sunlight is AM1.5G. The sphere is far smaller than the wavelength, and a value for a range is a mean over photon energy.", "The lowest plasmon is taken as the first energy at which ε₁ rises through zero with an ε₂ under 2, or under 5 if that zero is sharp. The strongest peak of energy loss can lie far higher. Over 8 eV ε₁ often grazes zero, so the plasmon can be many eV wide, and another zero could have counted. Its energy hasn't been tested against measurement."], "structure": {"cell": {"a": 7.148, "c": 10.635}, "sites": [["Ir", "4a", 0, 0, 0.25], ["In", "4c", 0, 0, 0], ["In", "16l", 0.1528, 0.6528, 0.1442]], "relaxed_in": "r²SCAN", "starting_structure": "a guess, made by putting other elements into a structure that a learned potential had relaxed, and scaling its cell"}, "values": {"unscreened_plasma_energy_of_free_electrons_eV": 3.43, "least_unscreened_plasma_energy_over_polarisations_eV": 3.14, "polarisation_of_plasmon_and_onset": "along c", "lowest_plasmon_eV": 12.65, "interband_onset_eV": null, "reflectance_percent": {"450 nm": 60, "550 nm": 63, "633 nm": 62, "650 nm": 60}, "permittivity_at_633_nm": {"ε1": 11, "ε2": 39}, "interband_ε2": {"0.5 eV": 60, "0.75 eV": 41, "1 eV": 24, "1.25 eV": 21, "1.5 eV": 24, "2 eV": 38, "3 eV": 21, "5 eV": 6.8}, "colour_CIELAB": {"L*": 83, "a*": -1, "b*": 2, "C*": 3}, "sunlight_absorbed_by_an_opaque_piece_percent": 41, "daylight_through_a_10_nm_film_percent": 12, "width_of_hyperbolic_range_eV": 0.0, "absorption_of_a_small_sphere_in_water_um2_per_um3": {"400 to 700 nm": 9.2, "700 to 1350 nm": 3.8}, "mean_interband_ε2_from_800_to_2500_nm": 31}, "ground_state": {"method": "r²SCAN", "program": "dft", "energy_above_hull_meV_per_atom": 12, "magnetic_order": "none"}, "notes_on_the_results": {"notes": ["The free electrons' plasma energy is 3.43 eV (3.1 across c and 4.0 along c). The plasmon is given for light polarised along c, where the crystal conducts best. That polarisation's ε₁ first rises through zero at 1.35 eV, but with an ε₂ of 31 that is too damped to count as a plasmon. The lowest zero that is sharp, or has little loss, is the plasmon at 12.65 eV.", "Up to 8 eV, the mean ε₂ of the transitions between bands has a local peak of 38 at 2.0 eV. For light polarised along c, the ε₂ of the transitions between bands is already over 1 at 0.3 eV, the lowest energy that is looked at, so no onset is given. A clear window, in which it stays under 1 just above the plasmon, is looked for only where the plasmon lies under 5 eV.", "At 633 nm, by axis, ε is 20 + 37i across c and −6.5 + 41i along c. Depending on the polarisation, it reflects 59% across c and 67% along c, a contrast of 8 points.", "Between 0.5 and 5 eV, a small sphere of it in water absorbs with its most prominent peak at 0.98 eV, where its cross-section for each volume is 4.6 μm² per μm³ and ε is 3.0 + 15i for the polarisation that absorbs most. By 5 eV that cross-section has risen further, to 67. The sphere's plasmon needs ε₁ near −3.5 and a small ε₂.", "From 1.86 eV to 2.38 eV, ε₁ is negative for one polarisation and positive for another, and that is the widest of several such stretches. But to count as hyperbolic it has to be larger in size than ε₂ in both, and no such range is 0.05 eV wide. Within that stretch it comes nearest at 2.07 eV, where ε is 13 + 39i across c and −12 + 35i along c."]}, "run_times": {"this_property": ["r²SCAN single point with independent-particle optics (12 atoms, 6×6×6 k-mesh, 170 bands, k·p interpolation between the k-points): 1.7 min on 4 vCPUs (Intel Xeon)."]}}